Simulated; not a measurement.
{"series": "Scattering at the faces of Ir (fcc), with a thin quenched layer of Co", "what_changes": "the face", "about": "These values are gathered from the members' own records, and the series may have further members that aren't given here. A pair of members is compared in the methods that have both. The methods disagree on it if two put it in opposite orders, each by more than any stated margin, and it's otherwise too close to tell if one is within that margin. Signs are counted likewise. A percentage is null where the mean size is within the margin. Agreement between methods doesn't show that they're right.", "quantities": [{"quantity": "drift_lost", "methods_and_checks": ["Plane-wave PAW DFT in the DFT code gave the probabilities with which the face reflects each Bloch state at the Fermi level of a half-infinite crystal into each other one. Boltzmann's equation then gave what that costs a current along the face, with the crystal's own band velocities and one mean free path for all states. Nothing is fitted. Structures were relaxed in r²SCAN (with rVV10 under a sheet), in cells about 1 nm wide, but for steps and ordered layers. A learned potential first relaxed any defects and roughness, and annealed or melted any cover that was laid at random, which may have ordered. All methods share those structures. Faces and their endings were chosen by their geometry, and not by their energies. drift_lost is 0 for a face that keeps every electron's velocity along it, and 1 for a diffuse one, and it passes 1 where electrons are turned back. One minus it is the specularity that gives a thick film the same resistivity under Fuchs' boundary condition on this crystal's own Fermi surface. That isn't the one that the free-electron formula would fit, nor the share that keeps its wavevector. The added resistivity times the thickness is for one such face on a film that is much thicker than the mean free path, and doesn't depend on that path. Both are means over the current's directions in the face, unless one is named. A point defect's cross-section is the rise in drift_lost over the flat bare face's, times the area for each defect. The atoms are frozen. Left out are roughness on scales beyond the cell, any conduction by surface states or by a covering layer itself, collisions while an electron lingers at the face, and a thin film's own quantised bands. This method missed its lab check. The main method differed from 14 measured rises in resistivity of thin single-crystal films, of 6 elemental metals, by a factor of 1.8 on average (all too low), with a guessed roughness or cover and the other face diffuse. In the one magnet it was over fourfold too low. It differed from 12 measured effects of covering or roughening a face by a factor of 2.0 on average, and on differences between one metal's covers did hardly better than predicting none. Nearly all of those measurements are from one laboratory. No compound has a firm check. Earlier calculations of scattering at faces missed too. For adsorbates in eight small cells, a cutoff of 570 eV, a thicker slab and a denser self-consistent mesh each moved drift_lost by at most 1.5%, four times the summed k-points by at most 3% (but one bare face's by 7%), and a deeper and finer relaxation by at most 6%. Cells 1.5 times as wide moved it by at most 3% for four rough faces and by +13% for an oxidised one, and raised four lone adsorbates' cross-sections by 0 to 23%. A smearing of 0.2 eV can itself change a face's reflections. Quantum wave packets, in tight-binding models fitted to DFT, were run on wide unrelaxed films 4 to 10 nm thick, with a lifetime of 15 fs. Their rise over the bulk's resistivity was the following multiple of this model's for the same finite film: 1.07 to 1.4 for rough Cu(111) and Cu(100), 1.4 to 1.6 for rough Rh(111), 1.6 to 2.4 for rough Mo(100), 0.8 to 0.9 for flat Cu(111), 1.2 to 1.3 for flat Rh(111), and 1.6 to 1.9 for flat Mo(100). On flat Cu(100) they gave a rise of 2 to 4%, where this model gives under 0.5%."], "members": [{"member": "Ir(111)"}, {"member": "Ir(100)"}]}, {"quantity": "one face's added resistivity times the film's thickness, in µΩ cm nm", "methods_and_checks": ["Plane-wave PAW DFT in the DFT code gave the probabilities with which the face reflects each Bloch state at the Fermi level of a half-infinite crystal into each other one. Boltzmann's equation then gave what that costs a current along the face, with the crystal's own band velocities and one mean free path for all states. Nothing is fitted. Structures were relaxed in r²SCAN (with rVV10 under a sheet), in cells about 1 nm wide, but for steps and ordered layers. A learned potential first relaxed any defects and roughness, and annealed or melted any cover that was laid at random, which may have ordered. All methods share those structures. Faces and their endings were chosen by their geometry, and not by their energies. drift_lost is 0 for a face that keeps every electron's velocity along it, and 1 for a diffuse one, and it passes 1 where electrons are turned back. One minus it is the specularity that gives a thick film the same resistivity under Fuchs' boundary condition on this crystal's own Fermi surface. That isn't the one that the free-electron formula would fit, nor the share that keeps its wavevector. The added resistivity times the thickness is for one such face on a film that is much thicker than the mean free path, and doesn't depend on that path. Both are means over the current's directions in the face, unless one is named. A point defect's cross-section is the rise in drift_lost over the flat bare face's, times the area for each defect. The atoms are frozen. Left out are roughness on scales beyond the cell, any conduction by surface states or by a covering layer itself, collisions while an electron lingers at the face, and a thin film's own quantised bands. This method missed its lab check. The main method differed from 14 measured rises in resistivity of thin single-crystal films, of 6 elemental metals, by a factor of 1.8 on average (all too low), with a guessed roughness or cover and the other face diffuse. In the one magnet it was over fourfold too low. It differed from 12 measured effects of covering or roughening a face by a factor of 2.0 on average, and on differences between one metal's covers did hardly better than predicting none. Nearly all of those measurements are from one laboratory. No compound has a firm check. Earlier calculations of scattering at faces missed too. For adsorbates in eight small cells, a cutoff of 570 eV, a thicker slab and a denser self-consistent mesh each moved drift_lost by at most 1.5%, four times the summed k-points by at most 3% (but one bare face's by 7%), and a deeper and finer relaxation by at most 6%. Cells 1.5 times as wide moved it by at most 3% for four rough faces and by +13% for an oxidised one, and raised four lone adsorbates' cross-sections by 0 to 23%. A smearing of 0.2 eV can itself change a face's reflections. Quantum wave packets, in tight-binding models fitted to DFT, were run on wide unrelaxed films 4 to 10 nm thick, with a lifetime of 15 fs. Their rise over the bulk's resistivity was the following multiple of this model's for the same finite film: 1.07 to 1.4 for rough Cu(111) and Cu(100), 1.4 to 1.6 for rough Rh(111), 1.6 to 2.4 for rough Mo(100), 0.8 to 0.9 for flat Cu(111), 1.2 to 1.3 for flat Rh(111), and 1.6 to 1.9 for flat Mo(100). On flat Cu(100) they gave a rise of 2 to 4%, where this model gives under 0.5%."], "members": [{"member": "Ir(111)"}, {"member": "Ir(100)"}]}]}